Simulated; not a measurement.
{"formula": "RbPbF3", "space_group": "Pm-3m", "property": "effective masses", "method": {"name": "r²SCAN without spin–orbit coupling or phonons, as the bare bands' conductivity masses, averaged over each edge's carriers at 300 K", "program": "The DFT code and BoltzTraP2 26.3.1", "known_error": "Without spin–orbit coupling, masses in compounds of Tl, Pb, Bi, Po or At can be far off, and in our tests on two lead chalcogenides were about four times the measured ones or more."}, "notes": ["The distance to the next band is the least at one k-point, among the states within 0.1 eV of the edge.", "Spin–orbit coupling on its heavy atoms can change the masses markedly.", "The remaining notes are on the crystal's structure and ground state.", "A real form can lie above another if it is made at high pressure or temperature. DFT can also misrank two forms, as r²SCAN puts rutile above anatase, and hcp Co above bcc.", "Without spin–orbit coupling, the gap in r²SCAN of a halide of Tl or Pb is typically about 10% too narrow.", "With spin–orbit coupling a gap in r²SCAN is usually too narrow, so it needn't be nearer the real one than the gap without."], "caution": "The crystal's structure or ground state is in some doubt; see the notes after the results.", "structure": {"cell": {"a": 4.797}, "sites": [["Rb", "1a", 0, 0, 0], ["Pb", "1b", 0.5, 0.5, 0.5], ["F", "3c", 0, 0.5, 0.5]], "relaxed_in": "r²SCAN", "starting_structure": "a calculated one from the Materials Project"}, "values": {"electron_mass_mₑ": 0.68, "electron_density_of_states_mass_mₑ": 2.6, "effective_density_of_conduction_states_at_300_K_per_cm3": 1e+20, "conduction_bottom_at": "X", "distance_to_the_next_conduction_band_eV": 0.0, "hole_mass_mₑ": 0.38, "hole_density_of_states_mass_mₑ": 0.37, "effective_density_of_valence_states_at_300_K_per_cm3": 5.5e+18, "valence_top_at": "R", "distance_to_the_next_valence_band_eV": "over 3"}, "ground_state": {"method": "r²SCAN", "program": "dft", "energy_above_hull_meV_per_atom": 68, "magnetic_order": "none"}, "notes_on_the_results": {"notes": ["The conduction band comes within 0.02 eV of its bottom at R too.", "Holes, whose edge lies at R: 0.38 mₑ in all directions. Their density-of-states mass, with all bands and valleys, is 0.37 mₑ. At the edge's own wavevector, the next band lies 3.78 eV lower. Among the states within 0.1 eV of the edge, that vertical distance falls to about 3.68 eV.", "The remaining notes are on the crystal's structure and ground state.", "The crystal lies 68 meV per atom above another structure of this formula, one built by analogy with a form of CsSnF₃, in space group Pnma."]}, "run_times": {"this_property": ["r²SCAN single point with band energies, 6 runs (5 atoms, 5×5×5 k-mesh): from 5 s (bands at 28 k-points) to 10 s (bands at 320 k-points) on 4 vCPUs (AMD EPYC), summing to 46 s.", "BoltzTraP2, band interpolation and Boltzmann transport (5 atoms, 4 bands, 594 irreducible k-points): 22 s on 4 vCPUs (AMD EPYC).", "Together these used 4.5 vCPU-minutes."]}}